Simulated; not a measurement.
{"formula": "MnPd5Ga", "space_group": "P4/mmm", "property": "magnetic ground state among collinear orders", "method": {"name": "r²SCAN", "program": "dft", "known_error": "On metals of V to Ni other than oxides and halides in our tests, it told rightly whether a magnet has a net moment or is an antiferromagnet in 82 of 96, made strong magnets' net moments 14% too large on average, and gave moments to 13 of 22 that have no magnetic order. Its competing phases and elements may have used any of our builds. Put on one zero, their energies agreed within 0.13 meV per atom in nine of ten, but about one magnetic run in fifty ended in another state."}, "notes": ["The moments are spins alone, and a site's is that within a sphere whose radius is about 0.4 of its atom's shortest bond.", "A label such as Pd1 counts that element's sites, in the structure's order.", "Plain r²SCAN's moments in the antiferromagnetic metals that we tested were about right where the measured ones are large, but 1 to 2 μB too high where those are about 2 μB or less. Plain r²SCAN also gives moments, small or large, to many metals that have no magnetic order."], "caution": "Some of these results are doubtful; see the notes after them.", "values": {"magnetic_order": "antiferromagnetic", "kind_of_order_is_decided_in_this_method": true, "net_moment_μB_per_formula_unit": 0.0, "site_moments_μB": {"Mn": [4.18, -4.18], "Pd1": [0.11, -0.11], "Pd2": [0.05, -0.05]}, "list_of_orders": [{"order": "the ground state's order (spins opposed in none of the Mn–Mn pairs at 3.98 Å and all at 6.86 Å)", "energy_meV_per_magnetic_atom": -26}, {"order": "parallel spins", "energy_meV_per_magnetic_atom": 0}, {"order": "spins opposed in half of the Mn–Mn pairs at 3.98 Å and none at 6.86 Å", "energy_meV_per_magnetic_atom": 9.6}, {"order": "spins opposed in half of the Mn–Mn pairs at 3.98 Å and all at 6.86 Å", "energy_meV_per_magnetic_atom": 23}, {"order": "spins opposed in all of the Mn–Mn pairs at 3.98 Å and all at 6.86 Å", "energy_meV_per_magnetic_atom": 32}]}, "structure": {"cell": {"a": 3.984, "c": 6.858}, "sites": [["Mn", "1a", 0, 0, 0], ["Pd", "1c", 0.5, 0.5, 0], ["Pd", "4i", 0, 0.5, 0.2794], ["Ga", "1d", 0.5, 0.5, 0.5]], "relaxed_in": "r²SCAN", "starting_structure": "a calculated one from the Alexandria database"}, "ground_state": {"method": "r²SCAN", "program": "dft", "energy_above_hull_meV_per_atom": 67}, "notes_on_the_results": {"notes": ["By their coarse meshes of k-points, the list's energies can be several meV off.", "Spins are parallel out to 5.63 Å, and opposed in all of the Mn–Mn pairs at 6.86 Å and in all at 7.93 Å. The spins form alternating (001) layers, 6.9 Å apart.", "This is the lowest state found from six collinear starts. The list's distances and energies, per Mn, are from rougher runs with fewer k-points, on the structure relaxed from parallel spins. With the full k-points, and relaxed only where that promised a gain, this state lies 17.2 meV per Mn below parallel spins. Relaxing this order promised next to no gain, so its structure is the one to which the parallel start relaxed. The list leaves out further states, from +57 up."]}}